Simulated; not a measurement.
{"formula": "SrZnO2", "space_group": "R-3m", "property": "effective masses", "method": {"name": "r²SCAN without spin–orbit coupling or phonons, as the bare bands' conductivity masses, averaged over each edge's carriers at 300 K", "program": "The DFT code and BoltzTraP2 26.3.1", "known_error": "In our tests against HSE06 with spin–orbit coupling, r²SCAN's mean masses were 8% off for the electrons of 12 semiconductors and 13% off for the holes of nine, which were mostly too light."}, "notes": ["A carrier's mass is the harmonic mean over directions.", "The distance to the next band is the least at one k-point, among the states within 0.1 eV of the edge.", "Coordinates of k are in the reciprocal axes of the conventional cell.", "The remaining notes are on the crystal's structure and ground state.", "The gap in r²SCAN is typically 20 to 30% too narrow, by our tests."], "structure": {"cell": {"a": 3.812, "c": 17.878}, "sites": [["Sr", "3a", 0, 0, 0], ["Zn", "3b", 0, 0, 0.5], ["O", "6c", 0, 0, 0.4026]], "relaxed_in": "r²SCAN", "starting_structure": "a calculated one from the Open Quantum Materials Database"}, "values": {"electron_mass_mₑ": 0.58, "electron_masses_by_direction_mₑ": {"in the ab plane": 0.68, "along c": 0.44}, "electron_density_of_states_mass_mₑ": 0.57, "effective_density_of_conduction_states_at_300_K_per_cm3": 1.1e+19, "conduction_bottom_at": "Γ", "distance_to_the_next_conduction_band_eV": 4.96, "hole_mass_mₑ": 1.8, "hole_masses_by_direction_mₑ": {"in the ab plane": 2.6, "along c": 1.1}, "hole_density_of_states_mass_mₑ": 3.6, "effective_density_of_valence_states_at_300_K_per_cm3": 1.7e+20, "valence_top_at": "zone-boundary point k = (0, 0, 1.5)", "distance_to_the_next_valence_band_eV": 0.0}, "ground_state": {"method": "r²SCAN", "program": "dft", "energy_above_hull_meV_per_atom": 138, "magnetic_order": "none"}, "notes_on_the_results": {"notes": ["Two bands meet at the valence top.", "The remaining notes are on the crystal's structure and ground state.", "The crystal lies 138 meV per atom above another structure of this formula, a measured one (COD 1540012) in space group Pnma."]}, "run_times": {"this_property": ["r²SCAN single point with band energies, 5 runs (4 atoms, 108 k-points): from 7 s to 11 s (both of those: bands at 320 k-points) on 4 vCPUs (AMD EPYC), summing to 47 s.", "BoltzTraP2, band interpolation and Boltzmann transport (4 atoms, 3 bands, 550 irreducible k-points): 13 s on 4 vCPUs (AMD EPYC).", "Together these used 4.0 vCPU-minutes."]}}